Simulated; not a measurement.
{"formula": "SrF2", "space_group": "Fm-3m", "property": "the optical frequencies, with the atoms that move in each", "method": {"name": "lattice dynamics at Γ, starting from the crystal as relaxed in OFR2", "program": "VASP 6.6.1", "run_in": "OFR2", "as_run": ["VASP calculated the vibrations at Γ from displacements in OFR2, for the relaxed crystal."], "in_general": "The harmonic frequencies at the zone centre of the primitive cell are calculated in the ground state's own method and magnetic order, for a metal or an insulator. They leave out the longitudinal shift, anharmonicity and the rest of the zone, so they can't show that a crystal is stable. Against 15 or more crystals' measurements, r²SCAN's and HSE06's highest frequency was typically 2 or 3% off, more if soft. Our DFT code gives the force constants, or VASP the forces on displaced atoms, from which our own scripts take them. The scripts impose the crystal's symmetry and the acoustic sum rule, and find the modes."}, "notes": ["VASP calculated the vibrations at Γ from displacements in OFR2, for the relaxed crystal."], "structure": {"cell": {"a": 5.758}, "sites": [["Sr", "4a", 0, 0, 0], ["F", "8c", 0.25, 0.25, 0.25]], "relaxed_in": "OFR2", "starting_structure": "a measured one from the Crystallography Open Database"}, "values": {"lowest_optical_vibration_at_Γ_in_cm⁻¹": 219, "highest_vibration_at_Γ_without_the_longitudinal_shift_in_cm⁻¹": 284}, "notes_on_the_results": {"notes": ["Optical vibrations at Γ in cm⁻¹, each with the element that has the largest share of its kinetic energy: 219 (×3, 70% F), 284 (×3, 100% F). In a polar crystal these are the transverse frequencies.", "Each element's frequency in cm⁻¹, if one of its atoms moved in every primitive cell, all in step, with the other atoms held, as a root mean square over sites and directions: Sr 120 and F 239. The root mean square of all the frequencies at Γ, with the three acoustic ones as zero, is 207 cm⁻¹."]}, "run_times": {"this_calculation": ["VASP, OFR2 forces in one displaced cell for Γ phonons, 2 runs (3 atoms, 6×6×6 k-mesh): 2.6 to 3.5 min each on 16 vCPUs (AMD EPYC)."]}}